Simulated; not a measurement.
{"series": "Core levels after adsorption of NH3 on Si₀.₅Ge₀.₅(100)", "what_changes": "how the surface is ended", "about": "These values are gathered from the members' own records, and the series may have further members that aren't given here. A pair of members is compared in the methods that have both. The methods disagree on it if two put it in opposite orders, each by more than any stated margin, and it's otherwise too close to tell if one is within that margin. Signs are counted likewise. A percentage is null where the mean size is within the margin. Agreement between methods doesn't show that they're right.", "quantities": [{"quantity": "N 1s binding energy from the clean face's vacuum level, in eV", "methods_and_checks": ["Plane-wave PAW DFT in VASP 6.6.1, as the difference of total energies with and without a core hole, corrected on a surface for the hole's periodic images. Each functional takes the same structure, which r²SCAN+rVV10 in our DFT code relaxed, mostly from a learned potential's proposal. Each element's binding energies are tied to one measured line, so the functionals' agreement on their size shows little, and it's their changes between members that test them. The runs have a frozen core, and on our test molecules r²SCAN's 2p shifts of Al, Si, P and S were on average 6 to 7% larger than all-electron PySCF's, by up to 0.6 eV, and some metals' were off by as large a share or more. A small shift whose initial- and final-state parts nearly cancel can be off by a larger one. A member with unlike atoms of an element gives the sort that its note names. Unless the quantity names an element, that atom can be of another element from one member to the next, as the one that binds comes first. Outside metals each face has its own zero, its vacuum level, so a change of binding energy between faces includes that of their potentials, and spectra wouldn't show it as it stands. Members can differ in their site and coverage, and their own records have the known errors."], "members": [{"member": "bare Si₀.₅Ge₀.₅(100), with buckled dimers (p(2×2))", "note": "1s of N in NH3, bonded to 3 H, and to Si of the surface", "r²SCAN": 406.75, "HSE06": 406.72, "PBEsol": 406.52}, {"member": "Si₀.₅Ge₀.₅(100)-(2×1), with one Cl on each dimer atom", "note": "1s of N in NH3, bonded to 3 H, and to Si of the surface", "r²SCAN": 405.64, "HSE06": 405.66, "PBEsol": 405.45}], "agreement": {"margin": 0.1, "all methods": {"on_each_member's_sign": {"agree": 2, "disagree": 0}, "on_each_pair's_order": {"agree": 1, "disagree": 0}}, "HSE06 against r²SCAN": {"on_each_member's_sign": {"agree": 2, "disagree": 0}, "on_each_pair's_order": {"agree": 1, "disagree": 0}, "mean_difference": -0.005, "mean_absolute_difference_as_percent_of_the_mean_size": 0.0, "mean_absolute_difference_in_changes_between_members_as_percent_of_their_mean_size": 4.5}, "PBEsol against r²SCAN": {"on_each_member's_sign": {"agree": 2, "disagree": 0}, "on_each_pair's_order": {"agree": 1, "disagree": 0}, "mean_difference": -0.21, "mean_absolute_difference_as_percent_of_the_mean_size": 0.1, "mean_absolute_difference_in_changes_between_members_as_percent_of_their_mean_size": 3.6}}}, {"quantity": "shift from free NH3's N bonded to 3 H, in eV", "methods_and_checks": ["Plane-wave PAW DFT in VASP 6.6.1, as the difference of total energies with and without a core hole, corrected on a surface for the hole's periodic images. Each functional takes the same structure, which r²SCAN+rVV10 in our DFT code relaxed, mostly from a learned potential's proposal. Each element's binding energies are tied to one measured line, so the functionals' agreement on their size shows little, and it's their changes between members that test them. The runs have a frozen core, and on our test molecules r²SCAN's 2p shifts of Al, Si, P and S were on average 6 to 7% larger than all-electron PySCF's, by up to 0.6 eV, and some metals' were off by as large a share or more. A small shift whose initial- and final-state parts nearly cancel can be off by a larger one. A member with unlike atoms of an element gives the sort that its note names. Unless the quantity names an element, that atom can be of another element from one member to the next, as the one that binds comes first. Outside metals each face has its own zero, its vacuum level, so a change of binding energy between faces includes that of their potentials, and spectra wouldn't show it as it stands. Members can differ in their site and coverage, and their own records have the known errors."], "members": [{"member": "bare Si₀.₅Ge₀.₅(100), with buckled dimers (p(2×2))", "note": "1s of N in NH3, bonded to 3 H, and to Si of the surface; counted from free NH3's N bonded to 3 H", "r²SCAN": 1.23, "HSE06": 1.2, "PBEsol": 1.0}, {"member": "Si₀.₅Ge₀.₅(100)-(2×1), with one Cl on each dimer atom", "note": "1s of N in NH3, bonded to 3 H, and to Si of the surface; counted from free NH3's N bonded to 3 H", "r²SCAN": 0.12, "HSE06": 0.14, "PBEsol": -0.07}], "agreement": {"margin": 0.1, "all methods": {"on_each_member's_sign": {"agree": 1, "disagree": 0, "too_close_to_tell": 1}, "on_each_pair's_order": {"agree": 1, "disagree": 0}}, "HSE06 against r²SCAN": {"on_each_member's_sign": {"agree": 2, "disagree": 0}, "on_each_pair's_order": {"agree": 1, "disagree": 0}, "mean_difference": -0.005, "mean_absolute_difference_as_percent_of_the_mean_size": 3.7, "mean_absolute_difference_in_changes_between_members_as_percent_of_their_mean_size": 4.5}, "PBEsol against r²SCAN": {"on_each_member's_sign": {"agree": 1, "disagree": 0, "too_close_to_tell": 1}, "on_each_pair's_order": {"agree": 1, "disagree": 0}, "mean_difference": -0.21, "mean_absolute_difference_as_percent_of_the_mean_size": 31.1, "mean_absolute_difference_in_changes_between_members_as_percent_of_their_mean_size": 3.6}}}, {"quantity": "shift from the substrate's own line, of a surface atom that the species has changed, in eV", "methods_and_checks": ["Plane-wave PAW DFT in VASP 6.6.1, as the difference of total energies with and without a core hole, corrected on a surface for the hole's periodic images. Each functional takes the same structure, which r²SCAN+rVV10 in our DFT code relaxed, mostly from a learned potential's proposal. Each element's binding energies are tied to one measured line, so the functionals' agreement on their size shows little, and it's their changes between members that test them. The runs have a frozen core, and on our test molecules r²SCAN's 2p shifts of Al, Si, P and S were on average 6 to 7% larger than all-electron PySCF's, by up to 0.6 eV, and some metals' were off by as large a share or more. A small shift whose initial- and final-state parts nearly cancel can be off by a larger one. A member with unlike atoms of an element gives the sort that its note names. Unless the quantity names an element, that atom can be of another element from one member to the next, as the one that binds comes first. Outside metals each face has its own zero, its vacuum level, so a change of binding energy between faces includes that of their potentials, and spectra wouldn't show it as it stands. Members can differ in their site and coverage, and their own records have the known errors."], "members": [{"member": "bare Si₀.₅Ge₀.₅(100), with buckled dimers (p(2×2))", "note": "2p3/2 of surface Si bonded to 2 Si and Ge, and to N of the species", "r²SCAN": 0.69, "HSE06": 0.72, "PBEsol": 0.64}, {"member": "Si₀.₅Ge₀.₅(100)-(2×1), with one Cl on each dimer atom", "note": "2p3/2 of surface Si bonded to Si and 3 Ge, and to N of the species", "r²SCAN": 0.57, "HSE06": 0.61, "PBEsol": 0.52}], "agreement": {"margin": 0.1, "all methods": {"on_each_member's_sign": {"agree": 2, "disagree": 0}, "on_each_pair's_order": {"agree": 1, "disagree": 0}}, "HSE06 against r²SCAN": {"on_each_member's_sign": {"agree": 2, "disagree": 0}, "on_each_pair's_order": {"agree": 1, "disagree": 0}, "mean_difference": 0.035, "mean_absolute_difference_as_percent_of_the_mean_size": 5.6, "mean_absolute_difference_in_changes_between_members_as_percent_of_their_mean_size": 8.3}, "PBEsol against r²SCAN": {"on_each_member's_sign": {"agree": 2, "disagree": 0}, "on_each_pair's_order": {"agree": 1, "disagree": 0}, "mean_difference": -0.05, "mean_absolute_difference_as_percent_of_the_mean_size": 7.9, "mean_absolute_difference_in_changes_between_members_as_percent_of_their_mean_size": 0.0}}}]}